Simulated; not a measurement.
{"formula": "Y2SiO5", "space_group": "C2/c", "property": "relaxed structure and ground state", "method": {"name": "r²SCAN0", "program": "dft", "in_general": "The crystal is relaxed with density functional theory in a plane-wave PAW code, using r²SCAN0, a hybrid of r²SCAN with a quarter of exact exchange, with spin. DFT starts from a learned potential's guess (PET-MAD or PET-OMat) where that lies near the starting structure, and from the starting structure too where the guess goes far. A few collinear magnetic orders are tried wherever a moment survives, and the relaxation keeps the starting symmetry unless such an order lowers it. All this is at 0 K, for perfectly ordered crystals, without zero-point energy, spin–orbit coupling, a Hubbard U or long-range dispersion forces. Here r²SCAN relaxes each crystal first and searches its magnetic orders. r²SCAN0 then relaxes it again on a coarser k-mesh, and its energy is corrected to the usual mesh by the change that r²SCAN shows between the two. In HSE06, where we tested it, that leaves an error of about 2 meV per atom in an insulator, and up to 20 in a metal. Where both functionals give a crystal no moments and a gap of over 0.15 eV, and r²SCAN shows that the coarser mesh displaces its structure, that is corrected in the same way."}, "structure": {"cell": {"a": 14.368, "b": 6.711, "c": 10.391, "beta": 122.22}, "sites": [["Y", "8f", 0.0368, 0.2446, 0.4657], ["Y", "8f", 0.1417, 0.1224, 0.8354], ["Si", "8f", 0.1814, 0.4097, 0.3072], ["O", "8f", 0.0175, 0.0948, 0.897], ["O", "8f", 0.09, 0.4973, 0.1414], ["O", "8f", 0.1193, 0.2144, 0.3208], ["O", "8f", 0.2038, 0.1465, 0.6754], ["O", "8f", 0.2006, 0.4314, 0.9362]], "relaxed_in": "r²SCAN0", "starting_structure": "a measured one from the Crystallography Open Database", "before_relaxation": {"space_group": "C2/c", "cell": {"a": 14.402, "b": 6.721, "c": 10.41, "beta": 122.2}, "sites": [["Y", "8f", 0.037, 0.243, 0.466], ["Y", "8f", 0.141, 0.122, 0.835], ["Si", "8f", 0.181, 0.407, 0.308], ["O", "8f", 0.015, 0.102, 0.897], ["O", "8f", 0.089, 0.498, 0.143], ["O", "8f", 0.118, 0.213, 0.318], ["O", "8f", 0.202, 0.157, 0.67], ["O", "8f", 0.203, 0.429, 0.94]]}}, "values": {"volume_Å3_per_atom": 13.25, "density_g_per_cm3": 4.48, "formation_energy_eV_per_atom": -3.724, "band_gap_eV": 7.59, "least_direct_gap_eV": 7.59, "magnetic_order": "none"}, "measured": ["Measured at an unlisted temperature: a = 14.402 Å, b = 6.721 Å, c = 10.410 Å and β = 122.20° (Kristallografiya 15, 926, 1970; COD 1542007). The relaxed volume is 0.6% smaller. In the measured cell, the relaxed fractional coordinates put every atom within 0.09 Å of its measured place."], "notes_on_the_results": {"notes": ["Relaxed Y₂SiO₅: space group C2/c, 32 atoms in the primitive cell, 13.25 Å³ per atom, 4.48 g/cm³", "Neighbours: Y1 has 7 O at 2.20 to 2.61 Å [1 more O at 3.34 Å]. Y2 has 6 O (1 at 2.20, 3 at 2.27 and 2 at 2.28 Å). Si has 4 O (1 at 1.61, 2 at 1.62 and 1 at 1.63 Å) [SiO₄ tetrahedron, angles 102 to 114°]. O1 has 4 Y (2 at 2.20, 1 at 2.28 and 1 at 2.36 Å). O2, O4 and O5 have 1 Si at 1.61 to 1.62 Å and 2 Y at 2.27 to 2.33 Å. O3 has 1 Si at 1.63 Å and 3 Y (1 at 2.28, 1 at 2.37 and 1 at 2.61 Å). The shortest Y–Si distance is 3.10 Å and Y–Y 3.40 Å.", "Formation energy: −3.724 eV per atom, from hcp Y (space group P6_3/mmc, antiferromagnetic in the lowest state that our search found in r²SCAN0, unlike the real metal), Si (space group Fd-3m) and O₂ molecules.", "Magnetism: no moments.", "r²SCAN had relaxed the crystal to 13.40 Å³ per atom.", "Band gap (r²SCAN0): 7.59 eV, direct, at Γ. On this structure r²SCAN's gap is 5.50 eV, and direct."]}, "run_times": {"this_calculation": ["The learned potential PET-MAD, first guess at the structure, which DFT may not use (32 atoms): 14 s on 4 vCPUs (Intel Xeon).", "r²SCAN single point, 2 runs (32 atoms): 9 s (108 k-points) and 14 s (30 k-points, spin-polarised) on 16 vCPUs.", "r²SCAN single point, 2 runs (32 atoms): 10 s (12 k-points) and 31 s (108 k-points) on 4 vCPUs (Intel Xeon).", "r²SCAN relaxation (32 atoms, 30 k-points, 6 steps): 27 s on 16 vCPUs (AMD EPYC).", "r²SCAN0 relaxation (32 atoms, 12 k-points, 6 steps): 6.6 min on 16 vCPUs (Intel Xeon).", "r²SCAN single point with band energies, 2 runs (32 atoms, 30 k-points): 10 s (bands at 21 k-points) and 14 s (bands at 65 k-points) on 16 vCPUs (AMD EPYC).", "r²SCAN0 single point with band energies (32 atoms, 16 k-points, bands at 1 k-point): 98 s on 16 vCPUs (AMD EPYC).", "Together these used 2.6 vCPU-hours."]}}